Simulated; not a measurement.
{"property": "how strain changes a hop's barrier", "host": "C54 TiSi2", "formula": "TiSi2", "defect": "B on a site of Si paired with a vacancy of Si", "symbol": "B_Si–v_Si", "method": "Plane-wave PAW DFT, in a supercell of 96 sites with 4×4×4 k-points, Methfessel–Paxton smearing of 0.2 eV and the defect's own symmetry, at 0 K and without vibrations, dispersion or spin–orbit coupling. The starts are the lowest form and the highest saddle of the lowest path for long-range travel that a search with elastic bands had found in r²SCAN, without strain and with an older build. That path keeps the vacancy within 4.7 Å of the guest. PBEsol relaxed the atoms to 0.005 eV/Å without strain, and to 0.01 at each strain of the series. The saddle, to twice those forces, came from a minimum-mode search on 2×2×2 k-points that tested its curvature and order once but not its ends, and was mostly followed by relaxations across that mode and our own Newton steps along it. r²SCAN and RPBE each moved the atoms again, without strain. Each method has its own lattice and elastic constants, and its cutoff's middle is 390 eV in PBEsol, 450 eV in r²SCAN and 390 eV in RPBE. Each relaxed cell was searched for lower electronic states of that symmetry. A strained one starts from the unstrained structure and magnetic order, so another form may come lower under strain. Dipoles come from the stress less the perfect supercell's, averaged over the defect's own symmetry.", "known_error": "This kind missed its check against measurements. The main methods missed five measured migration volumes, all small and four of them in metals, by 93% of their mean size on average, and one in its sign. PBEsol came within 15% on average of ten activation volumes of diffusion in Cu, Ag, Au and Al, but those are mostly the vacancy's formation. Five interstitials' anisotropies at rest in bcc metals came within 4% on average, though four were measured only as one range. No compound or saddle's anisotropy was checked. The k-mesh suits the barrier and the migration volume, in which its error mostly cancels, but is coarse for each state's own relaxation volume and dipole. ", "definitions": "Strain and stress are positive in tension. The conventional cell's a lies along x and its b in the plane of x and y, and tensors are listed as xx, yy, zz, yz, xz and xy. The elastic dipole is minus the formation energy's slope in the strain, with the atoms' chemical potentials fixed. The relaxation volume is that energy's slope in the pressure, where 1 Å³ is 6.24 meV/GPa. It's the crystal's change of volume at a fixed number of sites. An atom's listed neighbours are only its nearest, and may leave out bonds that are over about a tenth longer. So these volumes and the series leave out the new site that a vacancy's atom may take elsewhere, which its formation volume and enthalpy would include. The barrier is the saddle's energy over the lowest form's, which needn't lie beside it, and leaves out the defect's formation. The migration dipole is the saddle's less the mean over the lowest form's orientations, and a positive migration volume means that pressure raises the barrier. Under biaxial strain the crystal is a film on the named plane with a free face, and under uniaxial stress a bar along the named direction with free sides, both by linear elasticity.", "notes": ["In this host the slopes under biaxial strain or uniaxial stress may depend on the k-mesh. In three of eight repeats on a finer k-mesh in non-cubic metals, a single defect's slope under biaxial strain or uniaxial stress moved by 12 to 17%, while its volume held.", "Another saddle on the path lay within 0.15 eV of this one, and could become the highest under strain.", "Another form lay within 0.15 eV of the lowest, and could fall below it under strain.", "Another path's top lay within 0.15 eV of this saddle, and could come lower under strain.", "Without strain, one such path runs only along one line, or any equivalent one, and the search found none as low that spreads further."], "host_crystal": {"space_group": "Fddd", "a_b_c_Å": {"PBEsol": [4.761, 8.179, 8.499], "r²SCAN": [4.779, 8.228, 8.52], "RPBE": [4.836, 8.321, 8.611]}, "volume_per_atom_Å3": {"PBEsol": 13.79, "r²SCAN": 13.96, "RPBE": 14.44}, "bulk_modulus_GPa": {"PBEsol": 151, "r²SCAN": 147, "RPBE": 133}, "elastic_constants_in_PBEsol_GPa": {"C11": 336, "C12": 31, "C13": 87, "C22": 338, "C23": 27, "C33": 428, "C44": 76, "C55": 111, "C66": 124}}, "lowest_form": {"structure_in_PBEsol": {"point_group_within_0.04_Å": "2", "in_words": "One B lies between the sites, with 2 Si at 2.07 Å and 3 Ti at 2.41 to 2.43 Å. A site of Si, which in the perfect crystal has 10 neighbours at a mean 2.65 Å, is empty, with 1 Ti at 2.31 Å, 1 Ti at 2.48 Å, 4 Si at 2.51 to 2.72 Å and 3 Ti at 2.71 to 2.76 Å from its middle. A second has the same distances.", "nearest_atoms_Å": ["B 0.00 -0.01 0.39", "Si 0.01 -1.38 1.93", "Si -0.01 1.37 1.93", "Ti 0.00 -0.01 -2.04", "Ti -1.20 -2.02 -0.18", "Ti 1.20 2.00 -0.18", "Ti 2.34 -0.03 1.89", "Ti -2.34 0.02 1.89", "Si -2.38 1.32 -2.32", "Si 2.38 -1.34 -2.32", "Si -1.19 3.32 -0.20", "Si 1.19 -3.33 -0.20", "Si -3.54 -0.67 -0.21", "Si 3.54 0.65 -0.21", "Ti 3.60 -2.06 -0.20", "Ti -3.60 2.05 -0.20"]}, "Bader_charges_and_volumes_in_PBEsol": "B -1.36 e and 15.6 Å³; the perfect host's Si -0.54 e and 15.6 Å³; the perfect host's Ti +1.08 e and 10.2 Å³", "elastic_dipole_eV": {"PBEsol": [-2.0, -6.8, -7.8, 0.0, 0.0, -1.6], "r²SCAN": [-1.0, -6.0, -6.8, 0.0, 0.0, -1.9], "RPBE": [-1.2, -6.3, -7.1, 0.0, 0.0, -1.8]}, "relaxation_volume_Å3": {"PBEsol": -5.7, "r²SCAN": -4.9, "RPBE": -5.6}}, "saddle": {"structure_in_PBEsol": {"point_group_within_0.04_Å": "1", "in_words": "One B has 1 Si at 2.21 Å, 3 Ti at 2.45 to 2.56 Å and 1 Si at 2.46 Å, and lies 0.23 Å from a site of Si, which in the perfect crystal has 10 neighbours at a mean 2.65 Å. One Si lies between the sites, with 2 Ti at 2.44 to 2.48 Å, 3 Si at 2.50 to 2.64 Å and 1 B at 2.66 Å. A site of Si, which in the perfect crystal has 10 neighbours at a mean 2.65 Å, is empty, with 2 Ti at 2.45 to 2.49 Å, 1 Si at 2.51 Å, 2 Si at 2.70 to 2.75 Å, 1 B at 2.72 Å and 3 Ti at 2.76 to 2.80 Å from its middle. A site of Si, which in the perfect crystal has 10 neighbours at a mean 2.65 Å, is empty, with 2 Ti at 2.46 to 2.49 Å, 4 Si at 2.48 to 2.70 Å and 3 Ti at 2.78 to 2.81 Å from its middle.", "nearest_atoms_Å": ["B 1.03 0.55 1.67", "Si -0.34 -0.20 -0.49", "Si 1.97 1.15 3.58", "Si 0.84 2.99 1.51", "Ti 2.10 -0.11 -0.53", "Ti -0.32 -0.15 3.60", "Ti -1.48 1.78 1.49", "Ti 0.81 -2.06 1.50", "Si 0.86 -0.90 -2.68", "Ti -2.81 -0.16 -0.59", "Ti 0.83 1.84 -2.68", "Ti -1.51 -2.17 -2.69", "Si -1.55 0.56 -2.70", "Si -1.60 -0.93 1.54", "Ti 3.22 1.86 1.52", "Si 1.97 -2.85 -0.59", "Si -2.67 -2.88 -0.58", "Si -2.67 2.55 -0.59", "Si 2.01 2.59 -0.59", "Ti -0.33 3.94 -0.58"]}, "Bader_charges_and_volumes_in_PBEsol": "B -0.91 e and 12.6 Å³; Si -0.50 e and 18.7 Å³", "elastic_dipole_eV": {"PBEsol": [-1.2, -8.9, -8.0, -1.0, 0.0, 1.4], "r²SCAN": [-0.4, -7.2, -6.9, -0.8, -0.5, 1.5], "RPBE": [-0.9, -7.7, -6.7, -0.9, -0.3, 1.3]}, "relaxation_volume_Å3": {"PBEsol": -6.4, "r²SCAN": -5.2, "RPBE": -6.1}}, "hop": {"largest_moves_between_its_ends": "Si by (0.0, 2.7, 0.0) Å and B by (-1.9, 0.1, -1.3) Å", "barrier_eV": {"PBEsol": 0.76, "r²SCAN": 0.93, "RPBE": 0.78}, "migration_dipole_eV": {"PBEsol": [0.8, -2.1, -0.2, -1.0, 0.0, 1.4], "r²SCAN": [0.7, -1.2, -0.1, -0.8, -0.5, 1.5], "RPBE": [0.3, -1.4, 0.3, -0.9, -0.3, 1.3]}, "migration_volume_Å3": {"PBEsol": -0.6, "r²SCAN": -0.3, "RPBE": -0.5}, "slopes_of_the_barrier": {"meV_per_%_of_biaxial_strain": {"(0 0 1)": {"PBEsol": 12, "r²SCAN": 5, "RPBE": 12}}, "meV_per_%_of_strain_under_uniaxial_stress": {"[1 0 0]": {"PBEsol": -10, "r²SCAN": -8, "RPBE": -3}}}, "classical_rates_with_an_assumed_prefactor_of_1e13_per_s": {"at_400_°C": {"log10_of_hops_per_s": {"PBEsol": 7.3, "r²SCAN": 6.1, "RPBE": 7.2}, "factor_at_1_GPa_of_pressure": {"PBEsol": 1.1, "r²SCAN": 1.0, "RPBE": 1.1}, "range_of_the_methods_in_decades": 1.2}}}, "agreement_of_the_methods": "Each of the defect's volumes and slopes has 3 methods. Of the 5 that aren't close to zero, they agree on every sign, and their range is a median 49% of the largest size.", "series_in_PBEsol": {"hydrostatic_pressure": {"volume_change_%": [-1.5, 0.0, 1.5], "pressure_GPa": [2.35, 0.0, -2.19], "lowest_form": {"mean_distance_from_B_to_its_2_nearest_Si_Å": [2.065, 2.072, 2.078], "mean_distance_from_an_empty_site_of_Si_to_its_neighbours_less_any_that_has_left_its_site_Å": [2.58, 2.595, 2.609]}, "saddle": {"mean_distance_from_B_to_its_2_nearest_Si_Å": [2.324, 2.333, 2.493], "mean_distance_from_an_empty_site_of_Si_to_its_neighbours_less_any_that_has_left_its_site_Å": [2.636, 2.651, 2.673]}, "barrier_eV": [0.75, 0.76, 0.764]}, "biaxial_strain_on_(0 0 1)": {"strain_%": [-2.0, -1.0, 0.0, 1.0, 2.0], "stress_GPa": [-7.89, -3.73, 0.0, 3.33, 6.28], "volume_change_per_unit_strain": 1.73, "lowest_form": {"mean_distance_from_B_to_its_2_nearest_Si_Å": [2.06, 2.066, 2.072, 2.077, 2.081], "mean_distance_from_an_empty_site_of_Si_to_its_neighbours_less_any_that_has_left_its_site_Å": [2.559, 2.577, 2.595, 2.613, 2.631]}, "saddle": {"mean_distance_from_B_to_its_2_nearest_Si_Å": [2.274, 2.296, 2.333, 2.522, 2.572], "mean_distance_from_an_empty_site_of_Si_to_its_neighbours_less_any_that_has_left_its_site_Å": [2.616, 2.633, 2.651, 2.677, 2.697]}, "barrier_eV": [0.744, 0.75, 0.76, 0.762, 0.765]}, "uniaxial_stress_along_[1 0 0]": {"strain_%": [-1.0, 0.0, 1.0], "stress_GPa": [-3.27, 0.0, 3.06], "volume_change_per_unit_strain": 0.73, "lowest_form": {"mean_distance_from_B_to_its_2_nearest_Si_Å": [2.071, 2.072, 2.072], "mean_distance_from_an_empty_site_of_Si_to_its_neighbours_less_any_that_has_left_its_site_Å": [2.587, 2.595, 2.603]}, "saddle": {"mean_distance_from_B_to_its_2_nearest_Si_Å": [2.341, 2.333, 2.338], "mean_distance_from_an_empty_site_of_Si_to_its_neighbours_less_any_that_has_left_its_site_Å": [2.64, 2.651, 2.662]}, "barrier_eV": [0.777, 0.76, 0.755]}}, "run_times": ["PBEsol relaxation and search for lower states of the perfect supercell, in the DFT code (96 atoms): 91 s on 32 vCPUs (AMD EPYC).", "PBEsol relaxation and search for lower states, in the DFT code (95 atoms): 150 s on 32 vCPUs (AMD EPYC).", "PBEsol relaxations and searches for lower states under strain of the perfect supercell, in the DFT code, 3 runs (96 atoms): 197 to 378 s each on 32 vCPUs (AMD EPYC).", "PBEsol relaxations and searches for lower states under strain, in the DFT code, 3 runs (95 atoms): 276 to 559 s each on 32 vCPUs (AMD EPYC).", "PBEsol saddle search, in the DFT code (95 atoms): 87 s on 32 vCPUs (AMD EPYC).", "PBEsol saddle search and search for lower states, in the DFT code (95 atoms): 196 s on 32 vCPUs (AMD EPYC).", "PBEsol saddle searches and searches for lower states under strain, in the DFT code, 3 runs (95 atoms): 683 to 1,527 s each on 32 vCPUs (AMD EPYC, Intel Xeon).", "r²SCAN relaxation and search for lower states of the perfect supercell, in the DFT code (96 atoms): 160 s on 32 vCPUs (AMD EPYC).", "r²SCAN relaxation and search for lower states, in the DFT code (95 atoms): 435 s on 32 vCPUs (AMD EPYC).", "r²SCAN saddle search and search for lower states, in the DFT code (95 atoms): 449 s on 32 vCPUs (AMD EPYC).", "RPBE relaxation and search for lower states of the perfect supercell, in the DFT code (96 atoms): 89 s on 32 vCPUs (AMD EPYC).", "RPBE relaxation and search for lower states, in the DFT code (95 atoms): 199 s on 32 vCPUs (AMD EPYC).", "RPBE saddle search and search for lower states, in the DFT code (95 atoms): 204 s on 32 vCPUs (AMD EPYC)."]}